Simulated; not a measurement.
{"formula": "RhSbSe", "space_group": "P2_13", "property": "point defect", "of": {"defect": "S on Se's site"}, "method": {"name": "r²SCAN supercell at one k-point, searched from several starting structures in PBEsol, corrected for its size, and set against HSE06's band edges", "program": "VASP 6.6.1, with our DFT code for the band edges and the permittivity, and pydefect 0.10.1 for the correction", "known_error": "This sort of defect wasn't checked systematically, but donors' levels deeper than 0.1 eV were 0.4 eV from measured ones on average, and anion vacancies' 0.6 eV; formation energies were 0.5 eV off for Schottky and Frenkel pairs, nearly all in halides, and a like calculation of neutral oxygen vacancies was 0.8 eV off."}, "notes": ["An electron that might trap itself beside it wasn't sought. Only the nearest neighbours are listed, so longer bonds may be left out."], "caution": "The crystal's structure or ground state is in some doubt; see the notes after the results.", "values": {"host_band_gap_eV": 1.19, "stable_charges": [0], "transition_levels": [], "formation_energy_with_fermi_level_at_valence_band_top_eV": {"0": 0.12}, "formation_energy_with_fermi_level_in_mid_gap_eV": 0.12, "growth_for_these_energies": {"favours_the_defect": "most", "chemical_potentials_from_elements_at_0_K_eV": {"S": -0.29, "Se": -0.18}, "in_equilibrium_with": ["solid RhSbS from the Materials Project"]}}, "structure": {"cell": {"a": 6.224}, "sites": [["Rh", "4a", 0.2539, 0.2539, 0.2539], ["Sb", "4a", 0.6271, 0.6271, 0.6271], ["Se", "4a", 0.8713, 0.8713, 0.8713]], "relaxed_in": "r²SCAN", "starting_structure": "a calculated one from the Materials Project"}, "ground_state": {"method": "r²SCAN", "program": "our DFT code", "energy_above_hull_meV_per_atom": 0, "magnetic_order": "none"}, "notes_on_the_results": {"notes": ["Charges from +2 to −2 were calculated, in a supercell of 48 atoms whose images lie 10.8 Å apart. There, at one mean-value k-point, away from Γ, VASP relaxed 15 defect structures with PBEsol, and then, with r²SCAN, the best at each charge that the defect held. A relaxation stops, often at its first step in the second functional, once it is predicted to gain under 4 meV more in the first or 8 meV in the second, and that gain is counted. One that runs out of steps may have up to 50 meV left. The size correction (after Kumagai and Oba) uses a static permittivity of 25.", "Aligned by the mean electrostatic potential, HSE06's valence-band top lies 0.24 eV below r²SCAN's, and its conduction-band bottom 0.07 eV above r²SCAN's, whose gap is 0.89 eV with the supercell's settings. These values leave out spin–orbit coupling, which narrows the ground state's gap by 0.05 eV. Unless it is said below, a deep level stays put while those edges move, so its depth changes by that edge's shift.", "The defect is neutral at every Fermi level, with no level in the gap.", "At a charge of 0, it has 3 Rh at 2.52 Å and 1 Sb at 2.55 Å, where Se had 3 Rh at 2.57 Å and 1 Sb at 2.63 Å.", "The remaining notes are on the crystal's structure and ground state.", "Without spin–orbit coupling, a narrow gap in r²SCAN of a compound of Sb, Te, Hg or Tl can be too wide as well as too narrow."]}, "run_times": {"this_property": ["Our DFT code, HSE06 single point with band energies (12 atoms, 54 k-points, bands at 5 k-points): 1.7 min on 16 vCPUs (AMD EPYC).", "Our DFT code, HSE06 single point (12 atoms, 54 k-points): 33 s on 16 vCPUs (AMD EPYC).", "Our DFT code, r²SCAN single point with band energies (12 atoms, 5×5×5 k-mesh, bands at 4 k-points): 10 s on 4 vCPUs (AMD EPYC).", "Our DFT code, r²SCAN DFPT Γ-point phonons, permittivity and Born charges with their ground state (12 atoms, 5×5×5 k-mesh, further k-points of its own for the field's response): 73 s on 16 vCPUs (AMD EPYC).", "pydefect, finite-size charge corrections, 12 runs: 2 s each on 4 vCPUs (Intel Xeon), summing to 24 s.", "Its runs, timed or not, include those on the perfect crystal, and any on an element, but not those behind its hull of competing phases."]}}